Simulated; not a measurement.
{"formula": "Pt(HF2)F4", "space_group": "C2/m", "property": "magnetic ground state among collinear orders", "method": {"name": "r²SCAN+rVV10", "program": "dft", "known_error": "On insulators without a U in our tests, it told rightly whether a magnet has a net moment or is an antiferromagnet in 124 of 135, missed measured ordered moments by 0.4 μB on average, and gave an order to 9 of 22 that really have none. Its competing phases and elements may have used any of our builds. Put on one zero, their energies agreed within 0.13 meV per atom in nine of ten, but about one magnetic run in fifty ended in another state."}, "notes": ["The moments are spins alone, and a site's is that within a sphere whose radius is about 0.4 of its atom's shortest bond.", "A label such as F2 counts that element's sites, in the structure's order.", "The values with spin–orbit coupling rest on a further run, with no atom moved and the spins started along c. All the others leave it out.", "Without a U, the gap in r²SCAN+rVV10 of a compound with moments on an open d shell can be several times too narrow.", "With spin–orbit coupling a gap in r²SCAN+rVV10 is usually too narrow, so it needn't be nearer the real one than the gap without.", "The magnetic orders were compared without spin–orbit coupling, which is strong on Pt, and can change which is lowest."], "caution": "Some of these results are doubtful; see the notes after them.", "values": {"magnetic_order": "antiferromagnetic", "kind_of_order_is_decided_in_this_method": true, "net_moment_μB_per_formula_unit": 0.0, "site_moments_μB": {"Pt": [0.36, -0.36], "F2": [0.12, -0.12]}, "with_spin_orbit": {"sizes_of_spin_moments_μB": {"Pt": 0.3}}, "without_it_on_the_same_k_points": {"sizes_of_spin_moments_μB": {"Pt": 0.36}}, "list_of_orders": [{"order": "the ground state's order (spins opposed in none of the Pt–Pt pairs at 4.83 Å and all at 5.25 Å)", "energy_meV_per_magnetic_atom": -6.8}, {"order": "spins opposed in half of the Pt–Pt pairs at 4.83 Å and none at 5.25 Å", "energy_meV_per_magnetic_atom": -5.3}, {"order": "spins opposed in all of the Pt–Pt pairs at 4.83 Å and all at 5.25 Å", "energy_meV_per_magnetic_atom": -3.9}, {"order": "parallel spins", "energy_meV_per_magnetic_atom": 0}]}, "structure": {"cell": {"a": 4.976, "b": 8.273, "c": 5.249, "beta": 117.4}, "sites": [["Pt", "2a", 0, 0, 0], ["H", "2c", 0, 0, 0.5], ["F", "4i", 0.1777, 0, 0.7364], ["F", "8j", 0.229, 0.3412, 0.7686]], "relaxed_in": "r²SCAN+rVV10", "starting_structure": "a calculated one from the Alexandria database"}, "ground_state": {"method": "r²SCAN+rVV10", "program": "dft", "energy_above_hull_meV_per_atom": 4}, "notes_on_the_results": {"notes": ["By their coarse meshes of k-points, the list's energies can be several meV off.", "Spins are parallel out to 4.98 Å, and opposed in all of the Pt–Pt pairs at 5.25 Å and in all at 5.32 Å. The spins form alternating (001) layers, 4.7 Å apart.", "This is the lowest state found from 11 collinear starts. The list's distances and energies, per Pt, are from rougher runs with fewer k-points, on the structure relaxed from parallel spins. With the two compared states relaxed and with the full k-points, this state lies 7.2 meV per Pt below parallel spins. The list leaves out further states, from +1.4 up."]}}